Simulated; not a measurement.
{"formula": "SrLa2S2F4", "space_group": "I4/mmm", "property": "point defect", "of": {"defect": "S on F's site"}, "method": {"name": "r²SCAN supercell at one k-point, searched from several starting structures in PBEsol, relaxed in VASP, given its energies by single points in our DFT code, corrected for its size, and set against HSE06's band edges", "program": "VASP 6.6.1 for the supercells' structures, with our DFT code for their energies, our DFT code for the band edges and the permittivity, and pydefect 0.10.1 for the correction", "known_error": "This sort of defect wasn't checked systematically, but donors' levels deeper than 0.1 eV were 0.4 eV from measured ones on average, and anion vacancies' 0.6 eV, and localised holes were up to 0.8 eV too deep; formation energies were 0.5 eV off for Schottky and Frenkel pairs, nearly all in halides, and a like calculation of neutral oxygen vacancies was 0.8 eV off. All those tests but the oxygen vacancies' had VASP's energies for the supercells, and not our DFT code's. The cells weren't relaxed again in our DFT code, which would usually change the energies only slightly. A capture's relaxation and emission peak are more sensitive to that."}, "notes": ["Charges from +1 to −1 were calculated, in a supercell of 81 atoms whose images lie 12.2 Å apart. There, at one mean-value k-point, away from Γ, VASP relaxed nine defect structures with PBEsol, and then, with r²SCAN, the best at each charge that the defect held. A relaxation stops, often at its first step in the second functional, once it is predicted to gain under 4 meV more in the first or 8 meV in the second, and that gain is counted. One that runs out of steps may have up to 50 meV left. The size correction (after Kumagai and Oba) uses a static permittivity of 11.3 to 14.9 by axis.", "F₂ is taken as no richer than at 1000 K and 1 bar, and all else is at 0 K.", "The remaining notes are on the crystal's structure and ground state.", "The gap in r²SCAN is typically 20 to 30% too narrow, by our tests."], "caution": "Some of these results are doubtful; see the notes after them.", "structure": {"cell": {"a": 4.062, "c": 19.747}, "sites": [["Sr", "2a", 0, 0, 0], ["La", "4e", 0, 0, 0.345], ["S", "4e", 0, 0, 0.1966], ["F", "8g", 0, 0.5, 0.0726]], "relaxed_in": "r²SCAN", "starting_structure": "a calculated one, made by putting other elements into a structure from the Materials Project or the Crystallography Open Database and relaxing it with the learned potential PET-OMat"}, "values": {"host_band_gap_eV": 2.75, "stable_charges": [1, 0, -1], "transition_levels": [{"charges": "+1/0", "above_valence_band_eV": null, "below_conduction_band_eV": null}, {"charges": "0/-1", "above_valence_band_eV": 1.25, "below_conduction_band_eV": 1.5, "kind": "hole localised at the defect"}], "formation_energy_with_fermi_level_at_valence_band_top_eV": {"+1": null, "0": 1.78, "-1": 3.03}, "formation_energy_with_fermi_level_in_mid_gap_eV": 1.66, "growth_for_these_energies": {"favours_the_defect": "most", "chemical_potentials_from_elements_at_0_K_eV": {"S": 0.0, "F": -3.9}, "in_equilibrium_with": ["elemental S", "solid SrF₂ from the Materials Project", "solid SrS from the Materials Project"]}, "opposite_growth": {"chemical_potentials_from_elements_at_0_K_eV": {"S": -3.35, "F": -5.5}, "in_equilibrium_with": ["solid LaSF from the Materials Project", "solid LaS from the Materials Project", "solid La₂SF₄ from OQMD"], "adds_to_formation_energy_eV": 1.74}, "unpaired_electrons": {"+1": null, "0": 1, "-1": 0}, "capture_of_a_carrier": {"charge_before": 0, "captures": "electron", "zero_phonon_line_eV": 1.5, "relaxation_energy_eV": 1.05, "mean_phonon_energy_meV": 31, "huang_rhys_factor": 34.1, "classical_barrier_to_nonradiative_capture_eV": 0.05, "emission_peak_if_radiative_eV": null, "emission_width_at_300_K_eV": null}}, "ground_state": {"method": "r²SCAN", "program": "our DFT code", "energy_above_hull_meV_per_atom": 1, "magnetic_order": "none"}, "notes_on_the_results": {"notes": ["Aligned by the mean electrostatic potential, HSE06's valence-band top lies 0.33 eV below r²SCAN's, and its conduction-band bottom 0.18 eV above r²SCAN's, whose gap is 2.24 eV with the supercell's settings. Unless it is said below, a deep level stays put while those edges move, so its depth changes by that edge's shift.", "The formation energies and levels are from single points in our DFT code with r²SCAN, at the same k-point, on the structures that VASP relaxed: the perfect cell's and the defect's at charges of +1, 0 and −1, and also as the trapped hole distorts it. The elements' energies are our DFT code's too, as the chemical potentials are. The structures, the spins, the orbitals that decide which states count and the relaxation that follows a capture are VASP's. So are r²SCAN's own gap and band edges above, and the energy by which the perfect crystal traps a carrier, which therefore compares only roughly with the energies here.", "The level (+1/0) isn't settled, since if the localised hole comes out too deep, it comes out too near the valence band. At the level (0/−1) the hole is localised on a pair of S that were 3.31 Å apart. Its energy is taken from the orbital that it empties, in the distorted cell with that orbital filled, since r²SCAN would spread it out, and moves with the valence-band top from r²SCAN to HSE06.", "At a charge of −1, it has 2 Sr at 2.69 Å, 2 La at 2.70 Å and 5 F at 3.00 to 3.12 Å, where F had 2 Sr at 2.49 Å, 2 La at 2.60 Å and 5 F at 2.87 Å. At a charge of +1, it has 1 S at 2.07 Å, 2 La at 2.77 Å and 2 F at 2.95 Å, where F had 2 Sr at 2.49 Å, 2 La at 2.60 Å and 5 F at 2.87 Å (of which 2 Sr are now 2.75 to 3.16 Å away and 3 F are now 3.23 to 3.29 Å away), and lies 0.7 Å off the site. At a charge of 0 the defect has the localised hole. It is shared by two S, which close from 3.31 to 2.81 Å and hold 39% and 36% of its orbital.", "At a charge of 0 the defect can capture an electron from the conduction-band bottom, which frees 1.50 eV. The atoms then move, by 4.7 amu^½ Å in mass-weighted distance, and give 1.05 eV to phonons, so the emission peaks at 0.45 eV. Of that relaxation, 0.28 eV is the correction for the cell's size, mostly for the ions' polarisation beyond it. The motion and its forces are only those within the cell. By the forces that set off that motion, the phonons' mean energy is 31 meV, and so the Huang–Rhys factor is 34. That makes the band 0.42 eV wide at half its height in the cold, and 0.58 eV at 300 K. The two states' parabolas cross 0.05 eV up, which is the classical barrier to capture without light. Any error in HSE06's gap passes into these energies. Stiff modes rule the phonons' mean energy, so the Huang–Rhys factor is a lower bound. By these energies so much of what the capture frees goes to phonons that it would hardly give light, so its peak and width are only for information. In our tests in GaN, this method's emission peaks were 0.15 to 0.9 eV too low.", "Much of the conduction-band bottom lies on La, whose 4f levels r²SCAN misplaces, so the defect's levels are less sure than usual.", "By this method a hole also traps itself in the perfect crystal, by 0.34 eV, so no more than the rest of its depth binds it to the defect.", "The charge 0 came out stable by no more than this method's error, so it may not be stable at all. Only the nearest neighbours are listed, so longer bonds may be left out. HSE06 often makes so wide a gap too narrow, by a few tenths of an eV or, in the widest, by over 2 eV, so levels may lie further from one edge or both than is given, and one just inside the true gap may be missed. The edges' error also passes into the formation energies of charged states, and of those with a shallow or localised carrier.", "With two or more holes, this defect may have a lower structure than the search found, since the atoms around it can then bond or move in more ways than were tried. So the values that this is likeliest to change aren't given, and the others are for the structures that were found."]}, "run_times": {"this_property": ["Our DFT code, r²SCAN single point (9 atoms, 64 k-points): 6 s on 4 vCPUs (Intel Xeon).", "Our DFT code, HSE06 single point with band energies (9 atoms, 64 k-points, bands at 1 k-point): 9.2 min on 16 vCPUs (Intel Xeon).", "Our DFT code, r²SCAN single point with band energies (9 atoms, 147 k-points, bands at 4 k-points): 8 s on 4 vCPUs (Intel Xeon).", "Our DFT code, r²SCAN DFPT Γ-point phonons, permittivity and Born charges with their ground state (9 atoms, 100 k-points, further k-points of its own for the field's response): 20 s on 16 vCPUs (AMD EPYC).", "pydefect, finite-size charge corrections, 16 runs: 2 to 3 s each on 4 vCPUs, summing to 39 s.", "Our DFT code, r²SCAN single point, 5 runs (81 atoms, 1 k-point): from 31 s (charged cell) to 2.4 min (spin-polarised) on 4 vCPUs (Intel Xeon), summing to 6.0 min.", "Our DFT code, r²SCAN single point with band energies (9 atoms, 147 k-points, bands at 19 k-points): 21 s on 4 vCPUs (Intel Xeon).", "Its runs, timed or not, include those on the perfect crystal, and any on an element, but not those behind its hull of competing phases."]}}